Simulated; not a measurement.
{"formula": "NaAg(NO2)2", "space_group": "Fdd2", "property": "spontaneous polarisation and its reversal", "method": {"name": "r²SCAN, with a search for a non-polar structure from which the Berry phase could be followed, at 0 K", "program": "The DFT code, with our own scripts for that search", "known_error": "The error of these figures isn't known, since our tests against measurement counted no such run."}, "notes": ["The search went on to far references, which take a large shear, or a shift of over 1.2 Å for some atom or 0.56 Å as a root mean square.", "Of six far references that were found, DFT was given only the nearest two.", "References were sought only in the crystal's primitive cell. An antipolar order that needs a larger cell wasn't tried, and could lie far lower, even below the crystal.", "The remaining notes are on the crystal's structure and ground state.", "r²SCAN puts Cu's and Ag's filled d levels too high, so such a compound's gap is typically 0.8 to 1.5 eV too narrow, and can close."], "values": {"spontaneous_polarisation_μC_per_cm2": null, "switching_barrier_upper_bound_meV_per_atom": null, "polar_well_depth_upper_bound_meV_per_atom": null, "ideal_switching_field_upper_bound_MV_per_cm": null}, "structure": {"cell": {"a": 7.506, "b": 11.03, "c": 10.603}, "sites": [["Na", "8a", 0, 0, 0], ["Ag", "8a", 0, 0, 0.4864], ["N", "8a", 0, 0, 0.2782], ["N", "8a", 0, 0, 0.7559], ["O", "16b", 0.0383, 0.4084, 0.1913], ["O", "16b", 0.0303, 0.0939, 0.2156]], "relaxed_in": "r²SCAN", "starting_structure": "a measured one from the Crystallography Open Database"}, "ground_state": {"method": "r²SCAN", "program": "dft", "energy_above_hull_meV_per_atom": 143, "magnetic_order": "none"}, "notes_on_the_results": {"notes": ["No polarisation or barrier is given. The reference is a non-polar structure halfway to the reversed crystal, but a point on the way to it couldn't be calculated. Each atom is taken straight to a nearby place of its kind in the reversed copy, so routes on which a group turns far, and most on which layers slide, aren't tried.", "Relaxed with its symmetry held, the reference has space group Fddd, and came out 10.4 meV per atom above the crystal.", "With its own axes and origin (choice 2), it has a = 7.626 Å, b = 10.8 Å and c = 10.923 Å, with Na at 8a (0.125, 0.125, 0.125), Ag at 8b (0.125, 0.125, 0.625), N at 16f (0.125, 0.3586, 0.125) and O at 32h (0.0778, 0.3284, 0.5345).", "This reference did relax, but we give no depth for the polar well where a calculation on its route failed or is in doubt.", "A far one, in space group P-1, lies 634 meV per atom above the crystal. It gives no polarisation, since it has no gap, or one under 0.15 eV, in r²SCAN (whose gaps are usually too narrow)."]}, "run_times": {"this_property": ["r²SCAN relaxation, 2 runs (16 atoms, 36 k-points): 30 s (14 steps) and 45 s (20 steps) on 4 vCPUs (AMD EPYC).", "r²SCAN relaxation, 3 runs (16 atoms): from 28 s (192 k-points, 11 steps) to 45 s (48 k-points, 28 steps) on 16 vCPUs (AMD EPYC), summing to 1.8 min.", "r²SCAN single point (16 atoms, 192 k-points): 15 s on 4 vCPUs (AMD EPYC).", "r²SCAN single point, 2 runs (16 atoms, 448 k-points): 9 to 24 s each on 16 vCPUs (AMD EPYC).", "r²SCAN single point with band energies (16 atoms, 45 k-points, bands at 58 k-points): 9 s on 16 vCPUs (AMD EPYC).", "r²SCAN single point with band energies (16 atoms, 45 k-points, bands at 12 k-points): 8 s on 4 vCPUs (AMD EPYC).", "r²SCAN single point with Berry-phase polarisation, 3 runs (16 atoms, 5×5×5 k-mesh): 15 to 19 s each on 4 vCPUs (AMD EPYC), summing to 49 s.", "r²SCAN single point with Berry-phase polarisation, stopped by an error, 2 runs (16 atoms, 5×5×5 k-mesh): 22 to 23 s each on 16 vCPUs (AMD EPYC).", "The learned potential PET-OMat, screening of polarisation-switching paths (16 atoms, 6 paths): 77 s on 4 vCPUs (AMD EPYC).", "Together these used 67 vCPU-minutes."]}}